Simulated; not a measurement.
{"formula": "Mg2Ta2FeCoIr2", "space_group": "P-4m2", "property": "Bader charges", "method": {"name": "r²SCAN, with Bader's analysis of the density", "program": "our DFT code", "known_error": "In our tests on over 100 crystals, our DFT code's and VASP's mean charges of an element differed by 0.01 e in the median, and by about 0.3 e at most, in perchlorates, where our DFT code's match a calculation with all the electrons."}, "notes": ["A Bader charge is not an oxidation state: in a salt it's usually smaller, and in an alloy it also counts how the atoms share the space.", "Our own script averages the atoms' charges, and gives any maximum of the density on a bond between two like atoms of a non-metal or metalloid to those atoms.", "Electrons between the atoms, as in an electride, count as an atom's unless the density has a maximum there.", "The values leave out spin–orbit coupling.", "The remaining notes are on the crystal's structure and ground state.", "r²SCAN puts the magnetic metals Cr, Fe and Co too low in energy beside many of their compounds, so one that has been made can seem unstable, most of all where that element is among its competing phases.", "r²SCAN can give a metal moments that are too large, or that the real one lacks, and can choose the wrong order."], "structure": {"cell": {"a": 4.369, "c": 6.175}, "sites": [["Mg", "2g", 0, 0.5, 0.2521], ["Ta", "2g", 0, 0.5, 0.7529], ["Fe", "1a", 0, 0, 0], ["Co", "1c", 0.5, 0.5, 0.5], ["Ir", "1b", 0.5, 0.5, 0], ["Ir", "1d", 0, 0, 0.5]], "relaxed_in": "r²SCAN", "starting_structure": "a calculated one from the Open Quantum Materials Database"}, "values": {"mean_charges_e": {"Mg": 1.6, "Ta": 1.23, "Fe": -0.47, "Co": -0.58, "Ir": -2.3}, "mean_basin_volumes_Å3": {"Mg": 4.8, "Ta": 14.1, "Fe": 14.8, "Co": 15.1, "Ir": 25.0}}, "ground_state": {"method": "r²SCAN", "program": "our DFT code", "energy_above_hull_meV_per_atom": 63, "magnetic_order": "ferrimagnetic", "kind_of_order_is_decided_in_this_method": false}, "run_times": {"this_property": ["Our DFT code, r²SCAN single point with Bader charges (8 atoms, 720 k-points, spin-polarised): 2.9 min on 4 vCPUs (AMD EPYC)."]}}